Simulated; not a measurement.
{"formula": "InTaOBr2Cl2", "space_group": "C2", "property": "Bader charges", "method": {"name": "r²SCAN+rVV10, with Bader's analysis of the density", "program": "our DFT code", "known_error": "In our tests on over 100 crystals, our DFT code's and VASP's mean charges of an element differed by 0.01 e in the median, and by about 0.3 e at most, in perchlorates, where our DFT code's match a calculation with all the electrons."}, "notes": ["A Bader charge is not an oxidation state: in a salt it's usually smaller, and in an alloy it also counts how the atoms share the space.", "Our own script averages the atoms' charges, and gives any maximum of the density on a bond between two like atoms of a non-metal or metalloid to those atoms.", "The values leave out spin–orbit coupling.", "The remaining notes are on the crystal's structure and ground state.", "The gap of a halide in r²SCAN+rVV10 is typically 25 to 35% too narrow, by our tests."], "structure": {"cell": {"a": 12.564, "b": 3.868, "c": 7.585, "beta": 107.63}, "sites": [["In", "2a", 0, 0, 0], ["Ta", "2b", 0, 0.4896, 0.5], ["O", "2b", 0, 0.0119, 0.5], ["Br", "4c", 0.1531, 0.5185, 0.8102], ["Cl", "4c", 0.1358, 0.5198, 0.339]], "relaxed_in": "r²SCAN+rVV10", "starting_structure": "a calculated one from the Open Quantum Materials Database"}, "values": {"mean_charges_e": {"In": 0.81, "Ta": 2.68, "O": -1.17, "Br": -0.55, "Cl": -0.61}, "mean_basin_volumes_Å3": {"In": 27.2, "Ta": 10.7, "O": 14.4, "Br": 33.1, "Cl": 28.6}}, "ground_state": {"method": "r²SCAN+rVV10", "program": "our DFT code", "energy_above_hull_meV_per_atom": 35, "magnetic_order": "none"}, "run_times": {"this_property": ["Our DFT code, r²SCAN+rVV10 single point with Bader charges (7 atoms, 225 k-points): 41 s on 4 vCPUs (Intel Xeon)."]}}